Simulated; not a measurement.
{"material": "amorphous CaHfO₃ on 4H-SiC", "family": "amorphous insulators on GaN and silicon carbide", "design": {"channel": "4H-SiC", "host": "Ca", "guest": "Hf", "share": 0.5, "nitrogen": 0}, "what": "one cell of amorphous CaHfO₃", "formula": "Ca21Hf21O63", "method": "Quenched from the melt with the learned potential PET-MAD, which also gave the vibrations, and relaxed with its cell in r²SCAN (our DFT code). The gap with vibrations is from one snapshot, so its difference from the gap at rest is noisy. A gap is at Γ. It passes over one filled level for every 20 anions, and up to as many empty ones that are spread over fewer than ten atoms. The optical permittivity is from r²SCAN in VASP.", "check_against_measurements": {"summary": "Barriers for holes were compared with 18 photoemission values from three groups, mostly of simple oxides on GaN. A change of insulator within one group's values was 0.63 eV off, against 1.03 eV for predicting no change, but among the metal oxides alone it was hardly better than predicting no change. Barriers for electrons failed the same check (1.6 eV off, no better than no change), and oxynitrides, the interface's own dipole and the other properties are unchecked.", "properties": {"barrier for holes": {"bar": "missed, with an error in a change of 0.63 eV, where 0.5 was allowed and predicting no change gives 1.03", "least_change_taken_as_resolved": "0.65 eV"}}, "failed": {"barrier for electrons": "an error in a change of 1.63 eV, against a bar of 0.50 and 1.60 for predicting no change"}}, "known_limit": "Against 12 measured cases on GaN and SiC, ten of this method's conduction edges were within about 0.8 eV, as often high as low. MgO's was about 3 eV too low, and that of an oxide of Al and Ti 1.5 eV too high. So a change in the barrier for electrons between insulators was no better than predicting none.", "caveats": ["By our own rule, a cell is partly crystallised if its cations' strongest Bragg peak is over half a perfect crystal's. Glassy ones have 0.15 to 0.4 of it, and some lie between.", "The hybrid's gaps of these glasses can miss those of real films by about 2 eV either way. Silica's is 9.9 eV against a measured 8.9 (Afanas'ev and Stesmans, 2000), and MgO's barriers on GaN are 2.3 eV for holes and 0.1 for electrons, against a measured 1.2 and 2.8 (Supardan and colleagues, 2019)."], "quench_ps": 13.8, "partly_crystallised": false, "density_g_cm3": 6.102, "optical_permittivity_zz": 3.52, "gap_ev": {"r2scan": 4.198, "hse06": 5.213, "dielectric_dependent_pbe0": 6.268, "dielectric_dependent_pbe0_with_vibrations": 5.923}, "cations": {"Ca": {"anions_around": 5.714, "median_bond_angstrom": 2.356}, "Hf": {"anions_around": 5.857, "median_bond_angstrom": 2.082}}, "largest_force_left_ev_angstrom": 0.032, "structure_from_learned_potential": {"lattice_angstrom": [[11.583, 0.0, 0.0], [0.0, 11.583, 0.0], [0.0, 0.0, 11.583]], "sites_fractional": [["Ca", 0.111, 0.5572, 0.6697], ["O", 0.486, 0.5453, 0.773], ["Ca", 0.8691, 0.8187, 0.272], ["Hf", 0.2697, 0.3199, 0.6859], ["Ca", 0.8818, 0.0118, 0.7192], ["Hf", 0.9021, 0.346, 0.7075], ["O", 0.1507, 0.4906, 0.1982], ["Hf", 0.4112, 0.9116, 0.8863], ["Hf", 0.5132, 0.6608, 0.6516], ["O", 0.986, 0.7183, 0.9659], ["Hf", 0.0154, 0.82, 0.5593], ["O", 0.3481, 0.6808, 0.5769], ["O", 0.2423, 0.1878, 0.5711], ["O", 0.7645, 0.891, 0.8579], ["O", 0.0271, 0.7944, 0.3899], ["O", 0.7019, 0.0209, 0.6415], ["O", 0.5249, 0.5476, 0.5122], ["Ca", 0.6833, 0.8451, 0.687], ["O", 0.3468, 0.143, 0.1028], ["O", 0.5607, 0.0619, 0.4348], ["Hf", 0.8225, 0.7794, 0.9709], ["Ca", 0.2973, 0.3073, 0.1899], ["O", 0.6355, 0.4033, 0.0164], ["Ca", 0.8096, 0.3301, 0.9836], ["Ca", 0.1528, 0.0791, 0.7177], ["O", 0.783, 0.2242, 0.3752], ["Hf", 0.6684, 0.0017, 0.9857], ["O", 0.6848, 0.6412, 0.6948], ["O", 0.6828, 0.7636, 0.2876], ["O", 0.4855, 0.8213, 0.7203], ["O", 0.9797, 0.4325, 0.332], ["O", 0.1377, 0.7782, 0.6785], ["Hf", 0.7196, 0.1345, 0.506], ["O", 0.1214, 0.2193, 0.0573], ["Ca", 0.3424, 0.5707, 0.9096], ["O", 0.6492, 0.5009, 0.2744], ["Hf", 0.145, 0.3467, 0.926], ["Hf", 0.0315, 0.3346, 0.1943], ["Ca", 0.1648, 0.056, 0.4339], ["O", 0.0769, 0.3489, 0.6516], ["O", 0.7881, 0.8896, 0.0938], ["O", 0.5854, 0.7785, 0.5042], ["Ca", 0.808, 0.1038, 0.2312], ["Ca", 0.4038, 0.2208, 0.9307], ["O", 0.2932, 0.3889, 0.0102], ["Ca", 0.5673, 0.7498, 0.1319], ["O", 0.7722, 0.6083, 0.4493], ["O", 0.2205, 0.2227, 0.833], ["Ca", 0.1048, 0.3373, 0.4633], ["O", 0.3545, 0.4586, 0.299], ["O", 0.848, 0.1924, 0.6381], ["O", 0.3108, 0.7712, 0.8428], ["O", 0.2774, 0.9448, 0.9961], ["Hf", 0.9743, 0.1207, 0.9752], ["Hf", 0.5477, 0.4417, 0.1518], ["O", 0.9698, 0.6533, 0.2134], ["O", 0.9943, 0.6318, 0.5311], ["O", 0.2371, 0.9883, 0.2698], ["Hf", 0.3447, 0.547, 0.4503], ["Hf", 0.8377, 0.6, 0.6127], ["Hf", 0.3039, 0.8317, 0.6599], ["O", 0.0122, 0.4373, 0.0304], ["O", 0.4988, 0.905, 0.2633], ["O", 0.7753, 0.9738, 0.3784], ["Hf", 0.6167, 0.9038, 0.3855], ["Ca", 0.1345, 0.8376, 0.9119], ["O", 0.8009, 0.1163, 0.929], ["O", 0.2124, 0.6576, 0.0526], ["O", 0.649, 0.0869, 0.1268], ["O", 0.6043, 0.2301, 0.5834], ["O", 0.0361, 0.9898, 0.5779], ["Ca", 0.4921, 0.1039, 0.2308], ["O", 0.7484, 0.3583, 0.8005], ["Ca", 0.3348, 0.8393, 0.3478], ["Ca", 0.6671, 0.1812, 0.7654], ["O", 0.9799, 0.2709, 0.8702], ["Ca", 0.6622, 0.529, 0.8665], ["O", 0.4904, 0.2963, 0.2004], ["Ca", 0.4361, 0.1017, 0.5956], ["O", 0.427, 0.2677, 0.7385], ["O", 0.4426, 0.6617, 0.3159], ["O", 0.0295, 0.0126, 0.8526], ["Hf", 0.0608, 0.6115, 0.3653], ["O", 0.2154, 0.4578, 0.8023], ["O", 0.3485, 0.4165, 0.5651], ["Hf", 0.0524, 0.599, 0.077], ["O", 0.2234, 0.6752, 0.3245], ["O", 0.1721, 0.5169, 0.4703], ["O", 0.9293, 0.5282, 0.7448], ["O", 0.034, 0.0072, 0.0916], ["Hf", 0.6177, 0.6348, 0.3843], ["O", 0.8679, 0.7952, 0.6372], ["O", 0.8246, 0.4279, 0.5738], ["Ca", 0.7932, 0.414, 0.3845], ["O", 0.5438, 0.8689, 0.9877], ["O", 0.2986, 0.9294, 0.5188], ["Ca", 0.5359, 0.393, 0.6362], ["O", 0.3259, 0.9885, 0.7471], ["O", 0.5369, 0.0665, 0.8817], ["O", 0.7115, 0.6612, 0.9991], ["Hf", 0.2065, 0.0484, 0.1172], ["O", 0.9034, 0.2395, 0.1295], ["O", 0.1304, 0.2363, 0.2959], ["Hf", 0.3044, 0.5891, 0.195], ["O", 0.4481, 0.5787, 0.0898]]}, "structure_after_r2scan": {"lattice_angstrom": [[11.419, -0.049, -0.108], [-0.049, 11.695, -0.183], [-0.108, -0.183, 11.41]], "sites_fractional": [["Ca", 0.1187, 0.5452, 0.6649], ["O", 0.4857, 0.5388, 0.763], ["Ca", 0.8785, 0.8276, 0.2638], ["Hf", 0.2722, 0.3089, 0.6781], ["Ca", 0.8789, 0.0159, 0.7338], ["Hf", 0.91, 0.3456, 0.7276], ["O", 0.1371, 0.5103, 0.2053], ["Hf", 0.4051, 0.9165, 0.8963], ["Hf", 0.5159, 0.6545, 0.6477], ["O", 0.9786, 0.7217, 0.9572], ["Hf", 0.0126, 0.8167, 0.5657], ["O", 0.3365, 0.6669, 0.5846], ["O", 0.2487, 0.1658, 0.58], ["O", 0.7582, 0.8916, 0.8531], ["O", 0.0287, 0.7964, 0.3933], ["O", 0.695, 0.0306, 0.6375], ["O", 0.5129, 0.5501, 0.4984], ["Ca", 0.6794, 0.8491, 0.6768], ["O", 0.3516, 0.143, 0.1038], ["O", 0.5701, 0.0656, 0.4358], ["Hf", 0.8143, 0.7764, 0.9619], ["Ca", 0.2932, 0.2975, 0.2155], ["O", 0.5744, 0.3796, 0.9998], ["Ca", 0.7381, 0.2792, 0.0132], ["Ca", 0.1511, 0.0832, 0.737], ["O", 0.8496, 0.2175, 0.3871], ["Hf", 0.6729, 0.0018, 0.9825], ["O", 0.6872, 0.6367, 0.6996], ["O", 0.6954, 0.763, 0.2923], ["O", 0.4852, 0.8158, 0.7158], ["O", 0.949, 0.4493, 0.3184], ["O", 0.1357, 0.7774, 0.6888], ["Hf", 0.7447, 0.1375, 0.5009], ["O", 0.1295, 0.2218, 0.0611], ["Ca", 0.3491, 0.581, 0.9035], ["O", 0.6394, 0.5052, 0.2543], ["Hf", 0.1639, 0.3494, 0.9342], ["Hf", 0.0238, 0.3554, 0.1922], ["Ca", 0.1583, 0.0469, 0.4464], ["O", 0.09, 0.3395, 0.654], ["O", 0.7851, 0.888, 0.089], ["O", 0.5845, 0.7808, 0.4997], ["Ca", 0.8482, 0.1004, 0.2292], ["Ca", 0.4249, 0.2334, 0.9385], ["O", 0.3048, 0.3959, 0.0397], ["Ca", 0.5716, 0.7478, 0.1293], ["O", 0.751, 0.5835, 0.4626], ["O", 0.2478, 0.2284, 0.8383], ["Ca", 0.022, 0.3307, 0.467], ["O", 0.3623, 0.4687, 0.2848], ["O", 0.8561, 0.1917, 0.647], ["O", 0.3168, 0.7716, 0.8477], ["O", 0.2675, 0.9407, 0.0032], ["Hf", 0.9766, 0.1352, 0.981], ["Hf", 0.5143, 0.4374, 0.1525], ["O", 0.9657, 0.6639, 0.2048], ["O", 0.9944, 0.6326, 0.5318], ["O", 0.2414, 0.0024, 0.2755], ["Hf", 0.3266, 0.5425, 0.449], ["Hf", 0.8426, 0.5933, 0.6156], ["Hf", 0.3049, 0.8244, 0.6619], ["O", 0.0269, 0.4402, 0.0203], ["O", 0.5107, 0.9096, 0.2583], ["O", 0.7856, 0.9817, 0.3756], ["Hf", 0.6258, 0.9069, 0.3861], ["Ca", 0.1314, 0.8294, 0.9008], ["O", 0.8036, 0.1142, 0.9162], ["O", 0.2065, 0.6648, 0.0483], ["O", 0.6726, 0.1114, 0.1183], ["O", 0.6528, 0.2733, 0.5309], ["O", 0.0329, 0.9858, 0.5923], ["Ca", 0.507, 0.1052, 0.2301], ["O", 0.7554, 0.3504, 0.8183], ["Ca", 0.3389, 0.8451, 0.3399], ["Ca", 0.6569, 0.1886, 0.7525], ["O", 0.0059, 0.2609, 0.8619], ["Ca", 0.6575, 0.5149, 0.8682], ["O", 0.4953, 0.2938, 0.2279], ["Ca", 0.4295, 0.0772, 0.5978], ["O", 0.4504, 0.2523, 0.7146], ["O", 0.4457, 0.6782, 0.2944], ["O", 0.0334, 0.0097, 0.8713], ["Hf", 0.0554, 0.6097, 0.3582], ["O", 0.2249, 0.4562, 0.8091], ["O", 0.3395, 0.4116, 0.5589], ["Hf", 0.046, 0.6045, 0.067], ["O", 0.2278, 0.6721, 0.3376], ["O", 0.156, 0.5009, 0.4598], ["O", 0.9345, 0.5262, 0.7542], ["O", 0.0189, 0.0334, 0.1205], ["Hf", 0.6127, 0.6363, 0.3741], ["O", 0.8622, 0.7892, 0.6369], ["O", 0.8645, 0.4197, 0.5696], ["Ca", 0.762, 0.3966, 0.3939], ["O", 0.544, 0.8766, 0.994], ["O", 0.3024, 0.9194, 0.5197], ["Ca", 0.5296, 0.3891, 0.6095], ["O", 0.3223, 0.983, 0.7524], ["O", 0.5395, 0.0707, 0.885], ["O", 0.7052, 0.658, 0.9933], ["Hf", 0.2042, 0.0541, 0.1198], ["O", 0.8988, 0.252, 0.1171], ["O", 0.1142, 0.2616, 0.3005], ["Hf", 0.3029, 0.5988, 0.1887], ["O", 0.4443, 0.5901, 0.0808]]}, "run_times": ["r²SCAN and HSE06 on the channel's crystal in our DFT code (8 atoms): 8 s on 16 vCPUs (Intel Xeon).", "melt, quench and vibrations of the glass with PET-MAD, 6 runs (105 atoms): 2,150 to 2,675 s each on 4 vCPUs (AMD EPYC).", "r²SCAN relaxation of the glass in our DFT code, 6 runs (105 atoms): 153 to 1,442 s each on 16 vCPUs (AMD EPYC, Intel Xeon).", "levels of the glass in our DFT code, once with HSE06 and twice with dielectric-dependent PBE0, 6 runs (105 atoms): 426 to 1,017 s each on 16 vCPUs (AMD EPYC, Intel Xeon).", "melt and quench of the insulator on the channel with PET-MAD, 10 runs (275 atoms): 620 to 1,022 s each on 16 vCPUs (AMD EPYC, Intel Xeon).", "r²SCAN relaxation of the stack in our DFT code, 10 runs (371 atoms): 249 to 514 s each on 16 vCPUs (AMD EPYC, Intel Xeon)."]}